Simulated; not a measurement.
{"formula": "C13H20ClGaN2O2", "space_group": "P-1", "property": "relaxed structure and formation energy", "method": {"name": "r²SCAN+rVV10", "program": "dft", "known_error": "On molecular and organic crystals with hydrogen in our tests, none with a Hubbard U, it put 14 formation energies 0.1 eV per atom below their measured enthalpies, and made volumes 5% too small, on average. Its competing phases and elements may have used any of our builds. Put on one zero, their energies agreed within 0.13 meV per atom in nine of ten, but about one magnetic run in fifty ended in another state."}, "notes": ["A learned potential took the relaxation's first steps, and DFT finished it. No distortion of lower symmetry was looked for, except any that an order of spins or orbitals brings, so the crystal may be unstable against one.", "The hull is built from a list of measured and predicted phases of these elements, in the same method. Most of those were relaxed by a learned potential and then loosely by DFT, which in a few left the potential's cell as it was.", "The formation energy leaves out zero-point energy, which matters with so much hydrogen.", "The cohesive energy is relative to free atoms, and not to free molecules.", "An organic compound can lie far above the hull and still keep, since its bonds change only over high barriers.", "The groups are judged by their atoms' distances, and leave out bonds to metals.", "A label such as N1 counts that element's sites, in the structure's order.", "Our list of phases has no other structure of this formula, so none was compared.", "In a crystal of molecules, the gap in r²SCAN+rVV10 was typically 35 to 45% narrower than by G₀W₀ in our tests."], "structure": {"cell": {"a": 7.332, "b": 8.527, "c": 12.26, "alpha": 72.42, "beta": 75.76, "gamma": 76.01}, "sites": [["N", "2i", 0.0917, 0.2995, 0.1275], ["N", "2i", 0.145, 0.4287, 0.3018], ["H", "2i", 0.0738, 0.0483, 0.8395], ["H", "2i", 0.1075, 0.2522, 0.588], ["H", "2i", 0.0983, 0.6196, 0.0733], ["H", "2i", 0.1335, 0.9041, 0.3182], ["H", "2i", 0.1965, 1.0029, 0.409], ["H", "2i", 0.2192, 0.9412, 0.0469], ["H", "2i", 0.2354, 0.6603, 0.2243], ["H", "2i", 0.2753, 0.3922, 0.9724], ["H", "2i", 0.2954, 0.1317, 0.9643], ["H", "2i", 0.3432, 0.8183, 0.3812], ["H", "2i", 0.3442, 0.6135, 0.0255], ["H", "2i", 0.3408, 0.3961, 0.5273], ["H", "2i", 0.3726, 0.0261, 0.0969], ["H", "2i", 0.3628, 0.5518, 0.3929], ["H", "2i", 0.391, 0.2949, 0.0924], ["H", "2i", 0.4108, 0.0382, 0.7649], ["H", "2i", 0.4174, 0.4836, 0.216], ["H", "2i", 0.4204, 0.9783, 0.6377], ["H", "2i", 0.4421, 0.154, 0.2599], ["H", "2i", 0.4829, 0.3473, 0.3976], ["Ga", "2i", 0.0784, 0.6152, 0.7433], ["C", "2i", 0.0689, 0.2797, 0.5035], ["C", "2i", 0.0814, 0.1522, 0.1163], ["C", "2i", 0.0846, 0.7824, 0.5017], ["C", "2i", 0.0832, 0.9215, 0.8352], ["C", "2i", 0.1815, 0.3783, 0.4083], ["C", "2i", 0.1944, 0.8828, 0.395], ["C", "2i", 0.2382, 0.5457, 0.0892], ["C", "2i", 0.2513, 0.0565, 0.0524], ["C", "2i", 0.2577, 0.8404, 0.7856], ["C", "2i", 0.2599, 0.3764, 0.066], ["C", "2i", 0.2671, 0.5343, 0.2103], ["C", "2i", 0.3503, 0.4214, 0.4338], ["C", "2i", 0.4218, 0.9312, 0.7313], ["O", "2i", 0.1477, 0.7624, 0.596], ["O", "2i", 0.2882, 0.6876, 0.7801], ["Cl", "2i", 0.2478, 0.3545, 0.7635]], "relaxed_in": "r²SCAN+rVV10", "before_relaxation": {"source": "a measured one from the Crystallography Open Database", "space_group": "P-1", "cell": {"a": 7.418, "b": 8.686, "c": 12.472, "alpha": 72.53, "beta": 76, "gamma": 77.1}, "sites": [["N", "2i", 0.0895, 0.3038, 0.1312], ["N", "2i", 0.1443, 0.4322, 0.3017], ["H", "2i", 0.0725, 0.027, 0.8321], ["H", "2i", 0.106, 0.2575, 0.572], ["H", "2i", 0.1071, 0.6097, 0.0841], ["H", "2i", 0.1284, 0.8966, 0.3343], ["H", "2i", 0.1869, 0.9867, 0.4123], ["H", "2i", 0.2096, 0.9693, 0.0475], ["H", "2i", 0.242, 0.6472, 0.2228], ["H", "2i", 0.2663, 0.399, 0.9851], ["H", "2i", 0.2761, 0.1395, 0.974], ["H", "2i", 0.318, 0.8248, 0.3846], ["H", "2i", 0.3266, 0.6123, 0.0339], ["H", "2i", 0.3392, 0.4029, 0.514], ["H", "2i", 0.3523, 0.0421, 0.0896], ["H", "2i", 0.3591, 0.5405, 0.395], ["H", "2i", 0.3705, 0.3131, 0.0917], ["H", "2i", 0.3978, 0.0257, 0.7632], ["H", "2i", 0.4006, 0.49, 0.2152], ["H", "2i", 0.4268, 0.968, 0.6489], ["H", "2i", 0.4664, 0.1416, 0.2497], ["H", "2i", 0.4665, 0.3574, 0.4009], ["Ga", "2i", 0.0804, 0.6141, 0.7414], ["C", "2i", 0.0711, 0.2833, 0.4995], ["C", "2i", 0.0793, 0.1601, 0.1187], ["C", "2i", 0.0804, 0.7775, 0.5049], ["C", "2i", 0.0826, 0.916, 0.8321], ["C", "2i", 0.1828, 0.3824, 0.4049], ["C", "2i", 0.1878, 0.8803, 0.3999], ["C", "2i", 0.235, 0.5488, 0.0921], ["C", "2i", 0.2438, 0.0698, 0.0516], ["C", "2i", 0.2539, 0.8398, 0.7842], ["C", "2i", 0.2547, 0.3839, 0.0682], ["C", "2i", 0.2672, 0.5363, 0.2106], ["C", "2i", 0.3518, 0.4245, 0.431], ["C", "2i", 0.4172, 0.9309, 0.7321], ["O", "2i", 0.1474, 0.7561, 0.5971], ["O", "2i", 0.2849, 0.6891, 0.7787], ["Cl", "2i", 0.2406, 0.36, 0.764]]}}, "values": {"formation_energy_eV_per_atom": -0.279, "energy_above_hull_meV_per_atom": 148, "cohesive_energy_eV_per_atom": 4.55, "band_gap_eV": 3.14, "gap_is_direct": true, "least_direct_gap_eV": 3.14, "density_g_per_cm3": 1.63, "volume_Å3_per_atom": 8.93, "magnetic_order": "none", "covalent_groups_of_non_metals_per_formula_unit": {"C13H20N2O2": 1}, "dimensions_of_bonding": 0, "is_polar": false, "nearest_neighbours_Å": {"H–C": 1.08, "C–O": 1.29, "N–C": 1.32, "Ga–O": 1.89, "Ga–Cl": 2.24}, "neighbours": {"N1 and N2": "2 C at 1.32 to 1.47 Å (119 to 120° apart) and 1 Ga at 1.97 to 2.00 Å", "H1, H2, H3, H4, H5, H6, H7, H8, H9, H10, H11, H12, H13, H14, H15, H16, H17, H18, H19 and H20": "1 C at 1.08 to 1.10 Å", "Ga": "2 O at 1.89 and 1.98 Å, 2 N at 1.97 and 2.00 Å and 1 Cl at 2.24 Å [GaO₂N₂Cl trigonal bipyramid]", "C1 and C4": "1 H at 1.08 Å and 2 C at 1.38 to 1.42 Å (C–C–C 124 to 126°)", "C2 and C5": "1 N at 1.32 to 1.33 Å and 2 C at 1.41 to 1.50 Å", "C3 and C9": "1 O at 1.29 to 1.30 Å and 2 C at 1.38 to 1.50 Å", "C6, C8, C12 and C13": "3 H at 1.09 to 1.10 Å and 1 C at 1.49 to 1.50 Å", "C7": "2 H at 1.09 and 1.10 Å (106° apart) and 2 C at 1.52 Å (C–C–C 114°)", "C10 and C11": "2 H at 1.09 to 1.10 Å (107° apart), 1 N at 1.47 Å and 1 C at 1.52 Å (N–C–C 111 to 112°)", "O1 and O2": "1 C at 1.29 to 1.30 Å and 1 Ga at 1.89 to 1.98 Å (C–O–Ga 116 to 127°)", "Cl": "1 Ga at 2.24 Å"}, "lowest_mixture_of_other_formulas": [{"formula": "CH4", "space_group": "I-43m", "share_of_atoms": 0.385, "formation_energy_eV_per_atom": -0.258, "structure_is_from": "the Materials Project"}, {"formula": "C", "share_of_atoms": 0.256}, {"formula": "NH4Cl", "space_group": "P-43m", "share_of_atoms": 0.154, "formation_energy_eV_per_atom": -0.706, "structure_is_from": "the Materials Project"}, {"formula": "NH3", "space_group": "P2_13", "share_of_atoms": 0.103, "formation_energy_eV_per_atom": -0.365, "structure_is_from": "the Materials Project"}, {"formula": "GaO(OH)", "space_group": "Pnma", "share_of_atoms": 0.103, "formation_energy_eV_per_atom": -1.78, "structure_is_from": "the Materials Project"}], "energy_above_that_mixture_meV_per_atom": 148}, "measured": ["Measured at 150 K: a = 7.418 Å, b = 8.686 Å, c = 12.472 Å, α = 72.53°, β = 76.00° and γ = 77.10° (Inorganic Chemistry, 2012; COD 4329387). The relaxed volume is 5.1% smaller. In the measured cell, the relaxed fractional coordinates put every atom but H within 0.12 Å of its measured place, and every H within 0.24 Å. A measured place of H is often rough, above all where it was found with X-rays, which hardly see H and put it too near the atom that it is bonded to."], "notes_on_the_results": {"notes": ["Its volume ends 5% smaller than in the measured structure from which it began. The calculation leaves out thermal and zero-point expansion.", "The strongest bonds, judged by their lengths, form separate GaC₁₃O₂N₂H₂₀Cl groups, and the shortest contact between those is H–H at 2.11 Å. Between atoms other than H it is C–O at 3.36 Å.", "The formation energy is relative to N₂ molecules, H₂ molecules, α-Ga, graphite, O₂ molecules and Cl₂ molecules.", "No moments survive from a start with parallel spins.", "The band gap is direct, at the zone-boundary point k = (0, 0.5, 0.5). The valence bands are as high at the zone-boundary point k = (0, 0.5, 0), to within 0.01 eV. Here k is in the reciprocal axes of the conventional cell."]}, "run_times": {"relaxation_and_ground_state": ["The learned potential PET-MAD, first guess at the structure, which DFT may not use (78 atoms): 33 s on 4 vCPUs (Intel Xeon).", "r²SCAN+rVV10 single point (78 atoms, 18 k-points, spin-polarised): 23 s on 16 vCPUs (Intel Xeon).", "r²SCAN+rVV10 relaxation, 2 runs (78 atoms): 44 s (60 k-points, 2 steps) and 63 s (18 k-points, 13 steps) on 16 vCPUs (Intel Xeon).", "r²SCAN+rVV10 single point with band energies, 3 runs (78 atoms, 18 k-points): from 26 s (bands at 45 k-points) to 46 s (bands at 95 k-points) on 16 vCPUs (Intel Xeon), summing to 1.7 min.", "Together these used 64 vCPU-minutes."]}}